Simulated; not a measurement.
{"series": "Ions by the loss of Cl from TiCl2(NMe2)ₙ, in the gas", "what_changes": "the number of NMe2 ligands, n", "about": "These values are gathered from the members' own records, and the series may have further members that aren't given here. A pair of members is compared in the methods that have both. The methods disagree on it if two put it in opposite orders, each by more than any stated margin, and it's otherwise too close to tell if one is within that margin. Signs are counted likewise. A percentage is null where the mean size is within the margin. Agreement between methods doesn't show that they're right.", "quantities": [{"quantity": "the threshold at 0 K of dissociative attachment, with the electron on what is lost, in eV", "methods_and_checks": ["A threshold is the least energy that an electron has to bring for the parts at rest, with no barrier or resonance calculated, and a negative one means that the step gives out energy. Single points in PySCF, in a triple-zeta basis with diffuse functions (quadruple zeta for CCSD(T)), on ωB97X-D3(BJ) structures, with a shared spin–orbit shift and, unless the value is vertical, zero-point energy. A member may never have been made. Each ion has the lowest form that any start reached. Other isomers weren't searched for, and may lie lower. Thresholds of attachment aren't checked against measurements."], "members": [{"member": "e⁻ + TiCl2(NMe2) → TiCl(NMe2) + Cl⁻", "ωB97M-V": 1.28, "PBE0-D3(BJ)": 1.33, "r²SCAN-D4": 1.41, "B2GP-PLYP-D3(BJ)": 1.45, "CCSD(T)": 1.51}, {"member": "e⁻ + TiCl2(NMe2)2 → TiCl(NMe2)2 + Cl⁻", "ωB97M-V": 0.79, "PBE0-D3(BJ)": 0.95, "r²SCAN-D4": 1.17, "B2GP-PLYP-D3(BJ)": 1.25}], "agreement": {"margin": 0.05, "all methods": {"on_each_member's_sign": {"agree": 2, "disagree": 0}, "on_each_pair's_order": {"agree": 1, "disagree": 0}}, "PBE0-D3(BJ) against ωB97M-V": {"on_each_member's_sign": {"agree": 2, "disagree": 0}, "on_each_pair's_order": {"agree": 1, "disagree": 0}, "mean_difference": 0.105, "mean_absolute_difference_as_percent_of_the_mean_size": 10.1, "mean_absolute_difference_in_changes_between_members_as_percent_of_their_mean_size": 22.4}, "r²SCAN-D4 against ωB97M-V": {"on_each_member's_sign": {"agree": 2, "disagree": 0}, "on_each_pair's_order": {"agree": 1, "disagree": 0}, "mean_difference": 0.255, "mean_absolute_difference_as_percent_of_the_mean_size": 24.6, "mean_absolute_difference_in_changes_between_members_as_percent_of_their_mean_size": 51.0}, "B2GP-PLYP-D3(BJ) against ωB97M-V": {"on_each_member's_sign": {"agree": 2, "disagree": 0}, "on_each_pair's_order": {"agree": 1, "disagree": 0}, "mean_difference": 0.315, "mean_absolute_difference_as_percent_of_the_mean_size": 30.4, "mean_absolute_difference_in_changes_between_members_as_percent_of_their_mean_size": 59.2}}}, {"quantity": "the threshold at 0 K of dissociative ionisation, in eV", "methods_and_checks": ["A threshold is the least energy that an electron has to bring for the parts at rest, with no barrier or resonance calculated, and a negative one means that the step gives out energy. Single points in PySCF, in a triple-zeta basis with diffuse functions (quadruple zeta for CCSD(T)), on ωB97X-D3(BJ) structures, with a shared spin–orbit shift and, unless the value is vertical, zero-point energy. A member may never have been made. Each ion has the lowest form that any start reached. Other isomers weren't searched for, and may lie lower. The check that follows covers only the members that are marked as within it. On 16 measured thresholds of dissociative ionisation (of halomethanes, three hydrides and three carbonyls), ωB97M-V is off by a mean of 0.25 eV (2.1%), which passes the limit of 3% that was set beforehand, as do its trends."], "members": [{"member": "e⁻ + TiCl2(NMe2) → TiCl(NMe2)⁺ + Cl + 2 e⁻", "ωB97M-V": 11.56, "PBE0-D3(BJ)": 11.53, "r²SCAN-D4": 11.65, "B2GP-PLYP-D3(BJ)": 11.56, "CCSD(T)": 11.69}, {"member": "e⁻ + TiCl2(NMe2)2 → TiCl(NMe2)2⁺ + Cl + 2 e⁻", "ωB97M-V": 11.04, "PBE0-D3(BJ)": 10.98, "r²SCAN-D4": 11.03, "B2GP-PLYP-D3(BJ)": 10.97}], "agreement": {"margin": 0.05, "all methods": {"on_each_member's_sign": {"agree": 2, "disagree": 0}, "on_each_pair's_order": {"agree": 1, "disagree": 0}}, "PBE0-D3(BJ) against ωB97M-V": {"on_each_member's_sign": {"agree": 2, "disagree": 0}, "on_each_pair's_order": {"agree": 1, "disagree": 0}, "mean_difference": -0.045, "mean_absolute_difference_as_percent_of_the_mean_size": 0.4, "mean_absolute_difference_in_changes_between_members_as_percent_of_their_mean_size": 5.8}, "r²SCAN-D4 against ωB97M-V": {"on_each_member's_sign": {"agree": 2, "disagree": 0}, "on_each_pair's_order": {"agree": 1, "disagree": 0}, "mean_difference": 0.04, "mean_absolute_difference_as_percent_of_the_mean_size": 0.4, "mean_absolute_difference_in_changes_between_members_as_percent_of_their_mean_size": 19.2}, "B2GP-PLYP-D3(BJ) against ωB97M-V": {"on_each_member's_sign": {"agree": 2, "disagree": 0}, "on_each_pair's_order": {"agree": 1, "disagree": 0}, "mean_difference": -0.035, "mean_absolute_difference_as_percent_of_the_mean_size": 0.3, "mean_absolute_difference_in_changes_between_members_as_percent_of_their_mean_size": 13.5}}}, {"quantity": "the threshold at 0 K of dissociative attachment, with the electron on what remains, in eV", "methods_and_checks": ["A threshold is the least energy that an electron has to bring for the parts at rest, with no barrier or resonance calculated, and a negative one means that the step gives out energy. Single points in PySCF, in a triple-zeta basis with diffuse functions (quadruple zeta for CCSD(T)), on ωB97X-D3(BJ) structures, with a shared spin–orbit shift and, unless the value is vertical, zero-point energy. A member may never have been made. Each ion has the lowest form that any start reached. Other isomers weren't searched for, and may lie lower. Thresholds of attachment aren't checked against measurements."], "members": [{"member": "e⁻ + TiCl2(NMe2) → TiCl(NMe2)⁻ + Cl", "note": "The methods disagree on the spin of TiCl(NMe2)⁻: the quartet is lower in r²SCAN-D4, by up to 0.03 eV. The relaxed TiCl(NMe2)⁻ is taken as the doublet in every method. In the reference determinant of CCSD(T), TiCl(NMe2)⁻ is a mixture of spins (⟨S²⟩ is 1.13, against 0.75 for a pure doublet), which makes CCSD(T) and B2GP-PLYP-D3(BJ) less sure.", "ωB97M-V": 4.08, "PBE0-D3(BJ)": 4.28, "r²SCAN-D4": 4.45, "B2GP-PLYP-D3(BJ)": 4.42, "CCSD(T)": 4.23}, {"member": "e⁻ + TiCl2(NMe2)2 → TiCl(NMe2)2⁻ + Cl", "note": "The singlet of TiCl(NMe2)2⁻ lies too close to its triplet to be sure of its spin.", "ωB97M-V": 3.75, "PBE0-D3(BJ)": 3.89, "r²SCAN-D4": 4.27, "B2GP-PLYP-D3(BJ)": 4.31}], "agreement": {"margin": 0.05, "all methods": {"on_each_member's_sign": {"agree": 2, "disagree": 0}, "on_each_pair's_order": {"agree": 1, "disagree": 0}}, "PBE0-D3(BJ) against ωB97M-V": {"on_each_member's_sign": {"agree": 2, "disagree": 0}, "on_each_pair's_order": {"agree": 1, "disagree": 0}, "mean_difference": 0.17, "mean_absolute_difference_as_percent_of_the_mean_size": 4.3, "mean_absolute_difference_in_changes_between_members_as_percent_of_their_mean_size": 18.2}, "r²SCAN-D4 against ωB97M-V": {"on_each_member's_sign": {"agree": 2, "disagree": 0}, "on_each_pair's_order": {"agree": 1, "disagree": 0}, "mean_difference": 0.445, "mean_absolute_difference_as_percent_of_the_mean_size": 11.4, "mean_absolute_difference_in_changes_between_members_as_percent_of_their_mean_size": 45.5}, "B2GP-PLYP-D3(BJ) against ωB97M-V": {"on_each_member's_sign": {"agree": 2, "disagree": 0}, "on_each_pair's_order": {"agree": 1, "disagree": 0}, "mean_difference": 0.45, "mean_absolute_difference_as_percent_of_the_mean_size": 11.5, "mean_absolute_difference_in_changes_between_members_as_percent_of_their_mean_size": 66.7}}}]}